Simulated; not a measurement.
{"material": "MgS/Ge on GaAs(110)", "family": "junctions between semiconductors of different families", "design": {"substrate": "GaAs", "face": "110", "first": "MgS", "second": "Ge"}, "junction": "MgS/Ge on GaAs(110)", "substrate": "GaAs", "face": "110", "method": "VASP. Each layer is strained to the substrate's lattice and relaxed in r²SCAN+rVV10. Its band edges are HSE06's, plus the shift that spin–orbit coupling gives the valence edge in r²SCAN. A superlattice of the two, relaxed in r²SCAN, lines them up. An alloy's conduction edge is the centre of its lowest unfolded valley.", "check_against_measurements": {"summary": "Against 14 measured junctions between families, the barrier for holes missed by 0.38 eV on average and by up to 0.75. Ten have germanium or its tin alloy as one side, six of them from one laboratory, and all ten steps came out too large in size. Only two join a III–V to a II–VI, and both came out about 0.2 eV too small. The other two, with silicon and copper chloride, came out 0.6 eV too small, and silicon-rich layers were left out of these rules after that was seen. Ten were measured on (001), where the offset depends on the interface's make-up, and all were calculated on (110). Barriers for electrons missed by 0.34 on average, their changes were no better than predicting none, and the gaps weren't scored.", "properties": {"barrier for holes": {"bar": "missed, with values 0.38 eV off on average against a bar of 0.34, though its error in a change is 0.17 where predicting no change has 0.49", "least_change_taken_as_resolved": "0.65 eV"}}, "failed": {"barrier for electrons": "an error in a change of 0.34 eV, against a bar of 0.17 and 0.33 for predicting no change"}}, "limits": "The atoms are at rest and the interfaces abrupt. Each layer is taken as coherent and uniform, whether or not it could be grown so. This method's gaps are mostly too small, by up to about 0.3 eV in cubic III–V compounds, 0.5 in cubic II–VI ones and 0.9 in ZnO, so it can close a narrow gap that is really open. Real interfaces between families mix and dope each other, which is left out.", "definition": "A barrier is the step in energy that a carrier meets in passing from the first layer into the second, as the mean of the superlattice's two interfaces. For electrons it is the second layer's conduction edge less the first's, and for holes the first layer's valence edge less the second's.", "barriers_eV": {"HSE06": {"electrons": -0.507, "holes": -3.241}, "HSE06 with spin–orbit coupling": {"electrons": -0.507, "holes": -3.314}}, "alignment_as_calculated": "of type I, with both carriers in the second layer, though its smaller barrier is near enough to zero for the method's error to change the type", "first_layer": {"material": "MgS", "cell": "four atoms", "unstrained_a_by_Vegards_law_A": 5.647, "mean_strain_in_plane_percent": 0.07, "strain_along_growth_axis_percent": -0.15, "mean_tensile_stress_in_plane_GPa": -0.1, "mean_bond_lengths_A": {"Mg–S": 2.445}, "band_gap_eV": {"HSE06": 4.554, "HSE06 with spin–orbit coupling": 4.532}, "HSE06_valleys_above_conduction_edge_eV": {"Γ": [0.0], "X": [0.29, 0.29, 0.29], "Δ": [0.49, 0.49, 0.5], "L": [1.71, 1.71, 1.72, 1.72]}, "r2SCAN_splitting_of_top_two_valence_bands_eV": 0.009, "structure_before_relaxing": {"cell_A": [[3.996, 0.0, 0.0], [0.0, 5.651, 0.0], [0.0, 0.0, 3.991]], "symbols": ["Mg", "S", "Mg", "S"], "positions_A": [[0.0, 0.0, 0.998], [0.0, 1.413, 2.994], [1.998, 2.826, 2.994], [1.998, 4.238, 0.998]]}, "structure_after_relaxing": {"cell_A": [[3.996, 0.0, 0.0], [0.0, 5.651, 0.0], [0.0, 0.0, 3.987]], "symbols": ["Mg", "S", "Mg", "S"], "positions_A": [[-0.0, -0.001, 0.997], [0.0, 1.414, 2.99], [1.998, 2.824, 2.99], [1.998, 4.239, 0.997]]}}, "second_layer": {"material": "Ge", "cell": "four atoms", "unstrained_a_by_Vegards_law_A": 5.65, "mean_strain_in_plane_percent": 0.02, "strain_along_growth_axis_percent": 0.04, "mean_tensile_stress_in_plane_GPa": -0.0, "mean_bond_lengths_A": {"Ge–Ge": 2.447}, "band_gap_eV": {"HSE06": 0.806, "HSE06 with spin–orbit coupling": 0.711}, "HSE06_valleys_above_conduction_edge_eV": {"L": [0.0, 0.0, -0.0, -0.0], "Γ": [0.08], "Δ": [0.24, 0.24, 0.24], "X": [0.44, 0.44, 0.44]}, "r2SCAN_splitting_of_top_two_valence_bands_eV": 0.002, "structure_before_relaxing": {"cell_A": [[3.996, 0.0, 0.0], [0.0, 5.651, 0.0], [0.0, 0.0, 3.995]], "symbols": ["Ge", "Ge", "Ge", "Ge"], "positions_A": [[0.0, 0.0, 0.999], [0.0, 1.413, 2.996], [1.998, 2.826, 2.996], [1.998, 4.238, 0.999]]}, "structure_after_relaxing": {"cell_A": [[3.996, 0.0, 0.0], [0.0, 5.651, 0.0], [0.0, 0.0, 3.997]], "symbols": ["Ge", "Ge", "Ge", "Ge"], "positions_A": [[0.0, 0.0, 0.999], [-0.0, 1.413, 2.998], [1.998, 2.826, 2.998], [1.998, 4.238, 0.999]]}}, "superlattice_before_relaxing": {"cell_A": [[3.996, 0.0, 0.0], [0.0, 5.651, 0.0], [0.0, 0.0, 31.935]], "symbols": ["Mg", "S", "Mg", "S", "Mg", "S", "Mg", "S", "Mg", "S", "Mg", "S", "Mg", "S", "Mg", "S", "Ge", "Ge", "Ge", "Ge", "Ge", "Ge", "Ge", "Ge", "Ge", "Ge", "Ge", "Ge", "Ge", "Ge", "Ge", "Ge"], "positions_A": [[0.0, 5.65, 0.997], [0.0, 1.414, 2.99], [1.998, 2.824, 2.99], [1.998, 4.239, 0.997], [0.0, 5.65, 4.984], [0.0, 1.414, 6.977], [1.998, 2.824, 6.977], [1.998, 4.239, 4.984], [0.0, 5.65, 8.971], [0.0, 1.414, 10.964], [1.998, 2.824, 10.964], [1.998, 4.239, 8.971], [0.0, 5.65, 12.958], [0.0, 1.414, 14.951], [1.998, 2.824, 14.951], [1.998, 4.239, 12.958], [0.0, 0.0, 16.947], [0.0, 1.413, 18.946], [1.998, 2.826, 18.946], [1.998, 4.238, 16.947], [0.0, 0.0, 20.944], [0.0, 1.413, 22.942], [1.998, 2.826, 22.942], [1.998, 4.238, 20.944], [0.0, 0.0, 24.941], [0.0, 1.413, 26.939], [1.998, 2.826, 26.939], [1.998, 4.238, 24.941], [0.0, 0.0, 28.938], [0.0, 1.413, 30.936], [1.998, 2.826, 30.936], [1.998, 4.238, 28.938]]}, "superlattice_after_relaxing": {"cell_A": [[3.996, 0.0, 0.0], [0.0, 5.651, 0.0], [0.0, 0.0, 31.935]], "symbols": ["Mg", "S", "Mg", "S", "Mg", "S", "Mg", "S", "Mg", "S", "Mg", "S", "Mg", "S", "Mg", "S", "Ge", "Ge", "Ge", "Ge", "Ge", "Ge", "Ge", "Ge", "Ge", "Ge", "Ge", "Ge", "Ge", "Ge", "Ge", "Ge"], "positions_A": [[0.0, 5.482, 1.052], [-0.0, 1.189, 3.077], [1.998, 2.575, 2.993], [1.998, 4.046, 1.007], [-0.0, 5.413, 5.036], [-0.0, 1.193, 7.005], [1.998, 2.597, 6.965], [1.998, 4.01, 4.974], [-0.0, 5.423, 8.985], [-0.0, 1.184, 10.975], [1.998, 2.587, 10.913], [1.998, 4.019, 8.944], [-0.0, 5.4, 12.956], [-0.0, 1.22, 14.942], [1.998, 2.656, 14.896], [1.998, 4.014, 12.872], [-0.0, 0.091, 17.069], [-0.0, 1.692, 18.931], [1.998, 3.104, 18.96], [1.998, 4.35, 16.864], [0.0, 0.247, 20.921], [0.0, 1.661, 22.923], [1.998, 3.073, 22.961], [1.998, 4.486, 20.967], [0.0, 0.248, 24.92], [0.0, 1.66, 26.914], [1.998, 3.072, 26.96], [1.998, 4.487, 24.958], [0.0, 0.278, 28.923], [0.0, 1.524, 31.019], [1.998, 2.917, 30.816], [1.998, 4.517, 28.951]]}, "run_times": ["r²SCAN+rVV10 relaxation of a strained layer in VASP, 2 runs (4 atoms): 64 to 121 s each on 16 vCPUs (AMD EPYC, Intel Xeon).", "r²SCAN and HSE06 levels of a strained layer in VASP, 2 runs (4 atoms): 69 to 413 s each on 16 vCPUs (AMD EPYC, Intel Xeon).", "r²SCAN levels of a strained layer, without and with spin–orbit coupling, in VASP, 2 runs (4 atoms): 45 to 46 s each on 16 vCPUs (AMD EPYC).", "r²SCAN relaxation of the superlattice in VASP (32 atoms): 1,235 s on 16 vCPUs (AMD EPYC)."]}